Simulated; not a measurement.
{"formula": "FeRuO4", "space_group": "I4_1md", "property": "magnetocrystalline anisotropy and orbital moments", "method": {"name": "r²SCAN with spin–orbit coupling, in the projected form, by second variation, without the spins' canting", "program": "dft", "known_error": "On insulators with first-row d³ or high-spin d⁵ ions in our tests, it missed the measured anisotropy by up to 0.35 meV per magnetic atom. On eight of those in the DFT code, second variation missed by up to 0.13 meV, which was half of that crystal's measured value, and gave the wrong sign for one with a tiny anisotropy. r²SCAN has no unique form for spins that can tilt. On 60 random magnets with small cells, in the DFT code but with older PAW data and coarser k-meshes, the spin–orbit part in its multicollinear form, which we trust less, differed from the projected form's by a median of 21%, and had the other sign for 6."}, "notes": ["These values belong to the calculated collinear order, which may well not be the real one, and another order would have others.", "With 4d and 5d ions we have set three insulators against measurements, whose sizes are uncertain by a factor of two or three. For SrRu₂O₆ and NaOsO₃ r²SCAN gave the measured easy axis, but a smaller size, by up to about five times, or fifteen with canting left out. For (NH₄)₂ReF₆, with rubidium standing in for its ammonium, it gave about twice the size that a powder's susceptibility suggests, and the other sign.", "The anisotropy is for 0 K, and includes the dipolar energy. We haven't tested the orbital moments against measurements.", "An element's sites are numbered as they come in the structure.", "The remaining notes are on the crystal's structure and ground state.", "r²SCAN+U can choose the wrong magnetic order, or give one to a crystal that really has none."], "caution": "Some of these results are doubtful; see the notes after them.", "structure": {"cell": {"a": 6.468, "c": 6.033}, "sites": [["Fe", "4a", 0, 0, 0], ["Ru", "4a", 0, 0, 0.4877], ["O", "8b", 0, 0.1981, 0.2525], ["O", "8b", 0, 0.1974, 0.7339]], "relaxed_in": "r²SCAN+U (U = 2.5 eV on Fe)", "starting_structure": "a calculated one from the Alexandria database"}, "values": {"anisotropy_constant_MJ_per_m3": -0.59, "anisotropy_energy_meV_per_magnetic_atom": -0.12, "easy_plane_at_right_angles_to": "c", "direction_is_clear_of_the_known_error": false, "orbital_moments_μB": {"spins along c": {"Fe": 0.018, "Ru": -0.015, "O1": 0.0, "O2": -0.003}, "spins along a": {"Fe": 0.017, "Ru": -0.01, "O1": 0.005, "O2": 0.003}}}, "ground_state": {"method": "r²SCAN+U", "program": "dft", "energy_above_hull_meV_per_atom": 0, "magnetic_order": "antiferromagnetic"}, "notes_on_the_results": {"notes": ["In the calculated order, spins are parallel out to 3.09 Å, and opposed in all of the Fe–Ru pairs at 3.54 Å and in all of the Fe–Fe pairs at 3.57 Å. The real crystal's pattern can be another.", "Spin–orbit coupling is added to the collinear state by second variation. In r²SCAN the spin moments within atomic spheres are Fe ±3.71, Ru ±1.30, O1 ±0.15, O2 ±0.12 μB. This calculation leaves out the U, so its moments and gap differ from the ground state's. The magnetic atoms are taken to be those of Fe and Ru. Without spin–orbit coupling, and on a rough k-mesh, the gap is about 0.3 eV.", "The spins come out lying in the plane at right angles to c. Along c they cost 0.116 meV per magnetic atom more, so K = −0.59 MJ/m³. In our tests on insulators semilocal functionals have missed by as much as this K, so which direction is easiest is in some doubt.", "In meV per magnetic atom, the energy along a less that along c is made of −0.184 from spin–orbit coupling in second variation and +0.067 from the dipolar fields between the atoms (without a sample's shape). Half the change in each element's spin–orbit energy is Fe +0.053, Ru −0.227, O −0.012. That splits what two elements cause together equally between them, and would add up to the first part if second order were exact.", "Orbital moments are means over a site's atoms, projected on orthogonalised (Löwdin) atomic orbitals, in second variation, and positive where parallel to the atom's spin.", "The dipolar part is summed over the spin density of the run without spin–orbit coupling. It leaves out each atom's field on itself, taking an atom to be all the points that lie nearest to it. With touching spheres as the atoms, it would be +0.065 meV per magnetic atom, in place of +0.067.", "In its projected form, r²SCAN sees the spin density only along the direction that is being tested, so a tilt of the spins away from that direction has no exchange field. Symmetry lets the spins cant when they lie along some of these directions. The projected form leaves out the energy of that canting, which can exceed the whole anisotropy, and reverse its sign. Second variation in the multicollinear form, which includes canting but can also give an ion a false anisotropy, above all one of spin ½, would make the whole energy along a less that along c −0.273 meV per magnetic atom, in place of −0.116.", "The finest k-mesh has 3,375 points, with a smearing of 0.05 eV. The directions are compared by their free energies at that smearing. The PAW data and the cutoff, of 594 eV, are the defaults of the DFT code.", "The remaining notes are on the crystal's structure and ground state.", "The crystal has moments on Ru, which has no U, and in our tests on such compounds the gap in r²SCAN+U was typically a third of HSE06's.", "The ground state leaves out spin–orbit coupling, which is strong on Ru, and can change or remove the moments, and with them the order and any gap."]}, "run_times": {"this_property": ["r²SCAN single point (12 atoms, 5×5×5 k-mesh, spin-polarised): 16 s on 4 vCPUs (Intel Xeon).", "NumPy and SciPy, dipolar sum over the spin density: 6 s on 4 vCPUs (Intel Xeon).", "r²SCAN single point with force-theorem magnetic anisotropy, continued from the converged state, 3 runs (12 atoms, 5×5×5 k-mesh, spin-polarised): from 3.0 min (10×10×10 k-mesh for the non-self-consistent bands) to 6.2 min (15×15×15 k-mesh for the non-self-consistent bands) on 4 vCPUs (Intel Xeon), summing to 13 min.", "Together these used 54 vCPU-minutes."]}}